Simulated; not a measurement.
{"formula": "YScO3", "space_group": "P6_3cm", "property": "orbital make-up of the electronic states", "method": {"name": "r²SCAN, with Löwdin's projections of the states", "program": "our DFT code", "known_error": "In our tests on 61 crystals, our DFT code and VASP agreed within 0.05 eV on a centre and 1 point on a share nine times in ten, but another choice of orbitals often changes a share by 10 to 60% of itself, and typically moves a centre by 0.1 eV, or by 0.3 for an early metal's d and 0.7 for a metal's p."}, "notes": ["Our DFT code projects the states on free atoms' orbitals, made orthogonal by Löwdin's method, and our own script averages over energy, so counts and shares are approximate.", "A shell's centre is the mean energy of the middle 80% of its filled states, over all its element's atoms, and its marks are the means around their 10% and 90% points. Its count includes its share of the bonds, so a formally empty shell has one too.", "What a shell has below the lowest energy that is counted, as in the 2s bands of N, O and F, is left out, so its count can be short.", "Energies are from the valence-band top, and states are counted down to −12 eV. A shell may have gaps between its marks, so its centre is a mean and needn't be a level. Weight in a distant band can pull a mark far out, and the centre too.", "The shares of the highest filled and the lowest empty state are means over any states that are degenerate with them. Those within 0.3 eV can differ, since a flatter band nearby can outweigh that state.", "The rest of the states lies in shells that aren't named, such as most elements' outer s, or in no orbital, as between the atoms. Most metals' empty p shells aren't projected on, so their neighbours' counts and shares take in part of that weight.", "The d shells of Y and Sc are wide enough to take in part of the neighbours' states, so their weight in the filled states can be too high.", "The remaining notes are on the crystal's structure and ground state.", "The gap in r²SCAN is typically 20 to 30% too narrow, by our tests."], "caution": "The crystal's structure or ground state is in some doubt; see the notes after the results.", "values": {"filled_shells": {"Y 4d": {"electrons_per_atom": 1.2, "centre_eV": -2.15, "lower_mark_eV": -3.2, "upper_mark_eV": -0.9}, "Sc 3d": {"electrons_per_atom": 1.2, "centre_eV": -2.54, "lower_mark_eV": -3.3, "upper_mark_eV": -1.1}, "O 2p": {"electrons_per_atom": 5.0, "centre_eV": -1.78, "lower_mark_eV": -3.1, "upper_mark_eV": -0.4}}, "shares_within_0.3_eV_of_the_valence_band_top_percent": {"O 2p": 95, "Y 4d": 1, "Sc 3d": 1, "the rest": 2}, "shares_within_0.3_eV_of_the_conduction_band_bottom_percent": {"Sc 3d": 90, "O 2p": 4, "Y 4d": 3, "the rest": 4}, "shares_of_the_highest_filled_state_percent": {"O 2p": 97, "Y 4d": 1, "the rest": 2}, "shares_of_the_lowest_empty_state_percent": {"Sc 3d": 92, "Y 4d": 3, "O 2p": 3, "the rest": 3}}, "structure": {"cell": {"a": 6.168, "c": 12.178}, "sites": [["Y", "2a", 0, 0, 0], ["Y", "4b", "1/3", "2/3", 0.0382], ["Sc", "6c", 0.3337, 0, 0.2726], ["O", "2a", 0, 0, 0.2979], ["O", "4b", "1/3", "2/3", 0.2532], ["O", "6c", 0.3081, 0, 0.105], ["O", "6c", 0.3588, 0, 0.4392]], "relaxed_in": "r²SCAN", "starting_structure": "a calculated one from the Materials Project"}, "ground_state": {"method": "r²SCAN", "program": "our DFT code", "energy_above_hull_meV_per_atom": 24, "magnetic_order": "none"}, "notes_on_the_results": {"notes": ["The remaining notes are on the crystal's structure and ground state.", "Another structure of this formula, one from the Materials Project in space group Pnma, lies 9 meV per atom below the crystal."]}, "run_times": {"this_property": ["Our DFT code, r²SCAN single point with density of states (30 atoms, 75 k-points, 605-point k-mesh for the density of states): 51 s on 16 vCPUs (AMD EPYC)."]}}